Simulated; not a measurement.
{"formula": "Cu3VS4", "space_group": "P-43m", "property": "point defect", "of": {"defect": "interstitial H"}, "method": {"name": "HSE06 supercell at one k-point, with the atoms held where r²SCAN left them after a search in PBEsol, and corrected for its size", "program": "VASP 6.6.1, with our DFT code for the band gap and the permittivities, and pydefect 0.10.1 for the correction", "known_error": "This sort of defect wasn't checked systematically, but donors' levels deeper than 0.1 eV were 0.3 eV from measured ones on average, and anion vacancies' 0.5 eV."}, "notes": ["Charges from +1 to −1 were calculated, in a supercell of 64 atoms whose images lie 10.8 Å apart. There, at one mean-value k-point, away from Γ, VASP relaxed ten defect structures with PBEsol, and then, with r²SCAN, the best at each charge that the defect held. A relaxation stops, often at its first step in the second functional, once it is predicted to gain under 4 meV more in the first or 8 meV in the second, and that gain is counted. One that runs out of steps may have up to 50 meV left. The size correction (after Kumagai and Oba) uses a static permittivity of 7.2.", "Only its likeliest places were calculated, so a lower one may have been missed. Only the nearest neighbours are listed, so longer bonds may be left out.", "The remaining notes are on the crystal's structure and ground state.", "r²SCAN puts Cu's and Ag's filled d levels too high, so such a compound's gap is typically 0.6 to 1.1 eV too narrow, and can close."], "structure": {"cell": {"a": 5.375}, "sites": [["Cu", "3c", 0, 0.5, 0.5], ["V", "1b", 0.5, 0.5, 0.5], ["S", "4e", 0.2632, 0.2632, 0.2632]], "relaxed_in": "r²SCAN", "starting_structure": "a measured one from the Crystallography Open Database"}, "values": {"host_band_gap_eV": 2.04, "stable_charges": [1, 0], "transition_levels": [{"charges": "+1/0", "above_valence_band_eV": 0.45, "below_conduction_band_eV": 1.58}]}, "ground_state": {"method": "r²SCAN", "program": "our DFT code", "energy_above_hull_meV_per_atom": 0, "magnetic_order": "none"}, "notes_on_the_results": {"notes": ["VASP then ran HSE06 on three of the defect's structures and on the perfect cell, with the atoms held. Those are the states that were stable in r²SCAN or might become so, and the hybrid hasn't tested any other charge. The valence-band top is the perfect cell's highest level, moved by r²SCAN's step from its k-point to the true top, and the gap of 2.0 eV is HSE06's by our DFT code.", "As the Fermi level rises through the gap, the defect's charge goes from +1 to 0. (+1/0) lies 0.45 eV above the valence-band top and 1.58 eV below the conduction-band bottom. No negative state was found to be stable in the gap (though the crossing (0/−1) lies only 0.32 eV inside the conduction band).", "Counting from the valence-band top, the study from r²SCAN's energies, in the same gap, has (+1/0) at 0.90 eV; (0/−1) at 1.98 eV.", "At a charge of +1, it has 1 S at 1.37 Å. At a charge of 0, with one unpaired electron and 85% of the atoms' spin on one V, it has 1 S at 1.34 Å."]}, "run_times": {"this_property": ["Our DFT code, r²SCAN single point (8 atoms, 54 k-points): 7 s on 4 vCPUs (AMD EPYC).", "Our DFT code, HSE06 single point with band energies (8 atoms, 5×5×5 k-mesh, bands at 4 k-points): 64 s on 16 vCPUs (AMD EPYC).", "Our DFT code, r²SCAN single point with band energies (8 atoms, 128 k-points, bands at 4 k-points): 7 s on 4 vCPUs (AMD EPYC).", "Our DFT code, r²SCAN DFPT Γ-point phonons, permittivity and Born charges with their ground state (8 atoms, 5×5×5 k-mesh, further k-points of its own for the field's response): 19 s on 16 vCPUs (AMD EPYC).", "pydefect, finite-size charge corrections, 12 runs: 2 to 3 s each on 4 vCPUs, summing to 31 s.", "Its runs, timed or not, include those on the perfect crystal, and the semilocal search for the defect's structures."]}}